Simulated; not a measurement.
{"formula": "Nb6VAu", "space_group": "Cmmm", "property": "electric field gradients and quadrupole couplings", "method": {"name": "r²SCAN", "program": "dft", "known_error": "These runs use the DFT code's usual PAW data, as the ground state did."}, "notes": ["The gradients are for atoms at rest. Vzz is the tensor's principal value of largest size. A coupling is the size of eQVzz/h, for the isotope's tabulated quadrupole moment Q (Stone, IAEA, INDC(NDS)-0833, 2021). A site's number counts its element's sites in the structure's order.", "Spin–orbit coupling is left out, which can move the gradients at and beside Au. In our tests it moved some heavy elements' by next to nothing, and Bi's in Bi₂Se₃ by over half.", "The gradients are those of the magnetic state, whose order, uneven filling of the orbitals or slight distortion can give a site a gradient or an asymmetry that the structure's symmetry forbids. Where it makes a site's atoms differ, the largest is given. An NQR line leaves out the hyperfine field of that order, which would split it.", "The remaining notes are on the crystal's structure and ground state.", "r²SCAN can give a metal moments that are too large, or that the real one lacks, and can choose the wrong order."], "caution": "Some of these results are doubtful; see the notes after them.", "structure": {"cell": {"a": 6.623, "b": 9.312, "c": 4.484}, "sites": [["Nb", "4e", 0.25, 0.25, 0], ["Nb", "4h", 0.2285, 0, 0.5], ["Nb", "4j", 0, 0.2531, 0.5], ["V", "2a", 0, 0, 0], ["Au", "2b", 0.5, 0, 0]], "relaxed_in": "r²SCAN", "starting_structure": "a calculated one from the Alexandria database"}, "values": {"sites": {"Nb1": {"Vzz_1e21_V_per_m2": -1.25, "asymmetry": 0.51, "isotope": "93Nb", "quadrupole_coupling_size_MHz": 9.64, "highest_NQR_line_MHz": 1.57}, "Nb2": {"Vzz_1e21_V_per_m2": -1.54, "asymmetry": 0.01, "isotope": "93Nb", "quadrupole_coupling_size_MHz": 11.9, "highest_NQR_line_MHz": 1.98}, "Nb3": {"Vzz_1e21_V_per_m2": -5.44, "asymmetry": 0.63, "isotope": "93Nb", "quadrupole_coupling_size_MHz": 42.1, "highest_NQR_line_MHz": 6.79}, "V": {"Vzz_1e21_V_per_m2": 5.06, "asymmetry": 0.36, "isotope": "51V", "quadrupole_coupling_size_MHz": 6.37, "highest_NQR_line_MHz": 1.35}, "Au": {"Vzz_1e21_V_per_m2": -8.39, "asymmetry": 0.11, "Vzz_axis": "along b", "isotope": "197Au", "quadrupole_coupling_size_MHz": 111, "highest_NQR_line_MHz": 55.6}}}, "ground_state": {"method": "r²SCAN", "program": "dft", "energy_above_hull_meV_per_atom": 63, "magnetic_order": "ferromagnetic", "kind_of_order_is_decided_in_this_method": false}, "notes_on_the_results": {"notes": ["By Löwdin's projections in the DFT code, Au's d orbitals hold 9.42 electrons, and dxy + dx²−y² − (dxz + dyz)/2 − dz² is +0.01, with z along the axis of Vzz. These counts move charge from anions to cations, so they compare only between sites with like neighbours, and to about 0.03 electron. A positive imbalance makes Vzz more positive, but uneven p orbitals, which aren't counted, often outweigh it.", "The gradient at Au is less sure than the known error says. Those of linear gold(I) were 11 to 38% too small, and those of square-planar gold(III) up to 1.9 mm/s off, most of all where the measured one is near zero.", "At Nb1, Nb2, Nb3 and V, a coarser mesh of k-points may change the gradient by up to a quarter, or by 0.04 × 10²¹ V/m² where it is small.", "The remaining notes are on the crystal's structure and ground state.", "The magnetic order is undecided, since the lowest states are too close to rank with confidence."]}, "run_times": {"this_property": ["r²SCAN single point with electric field gradients (8 atoms, 2,808 k-points, spin-polarised): 2.6 min on 16 vCPUs (Intel Xeon).", "r²SCAN single point with electric field gradients on a coarser k-mesh as a check (8 atoms, 1,400 k-points, spin-polarised): 43 s on 16 vCPUs (Intel Xeon).", "r²SCAN single point (8 atoms, 720 k-points, spin-polarised): 25 s on 16 vCPUs (AMD EPYC).", "Together these used 60 vCPU-minutes."]}}